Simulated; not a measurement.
{"step": "In–H + H′₂ → In–H′ + HH′", "site": "a dangling bond on In, backed by two P and one O", "place": "0.4 Å into the InP from interface 2, the lower cation-terminated (001) face of InP under Al₂O₃", "stack": "Al₂O₃ on In-terminated InP(001)", "series": ["a molecule that takes the H off one passivated site (at H122, a dangling bond on In, backed by two P and one O) in a stack of Al₂O₃ on In-terminated InP(001), by the molecule"], "model": "The clean cell has 262 atoms and is 11.8 × 11.8 Å in the plane. It repeats 19 Å of InP and 13 Å of amorphous Al₂O₃, with no vacuum. The cell is a periodic stack of 19 Å of InP(001), at its own r²SCAN lattice in the plane, and 13 Å of amorphous Al₂O₃, of about 3.2 g/cm³. The channel's two faces have 34 In–O and 2 In–H bonds. The film has just enough oxygen to close every shell. The learned potentials NEP89 and PET-MAD melted the film and cooled it over about 140 ps, with restraints that kept the faces' chosen bonds, the layers and a small dipole, and kept it from crystallising. It was chosen from several such quenches for a clean gap and a weak field in the channel, in r²SCAN, as Al₂O₃ on cation-terminated In₀.₅Ga₀.₅As(001), whose elements were then changed. r²SCAN made and undid 12 defects in it, to let it settle, and relaxed its atoms and its period. A real interface has many local structures, and this is only one model. The disorder of so small a cell leaves a built-in field of about 0.5 V/nm in the film, in HSE06, which shifts its levels with depth.", "method": "Plane-wave PAW DFT in our DFT code, with waves that fade out about a cutoff of 510 eV and end at 561, the one k-point (¼, ¼, ¼) and 0.01 eV of Gaussian smearing. A model of springs sketched routes for this step, with its possible partners and the sides from which they meet. PET-MAD and another learned potential followed those, and proposed 2 routes. The meta-GGA r²SCAN took a single point at each one's top, and relaxed the ends of each, with all atoms free in a fixed lattice. It ran a climbing-image nudged elastic band of five inner images on 2 of them, and the one with about the lowest top is given, with a preference for the named bonds and for low ends. The screened hybrid HSE06 then relaxed that route's ends and band again. The values in the double range-separated hybrid HISS are single points on HSE06's structures. The values in r²SCAN+rVV10 and the GGA RPBE are single points on r²SCAN's structures. The periodic images of each stage's fitted dipole are removed by this study's own model of layered dielectrics. Every functional's start, top and end were solved with a search for lower electronic states. This is one step at one site of one model, and another mechanism can be lower. The energies have no vibrations, tunnelling or temperature.", "known_errors": "Against 10 measured activation energies of H₂'s reaction with dangling bonds and of the H's loss, with zero-point terms, HSE06 was 0.35 eV off on average (16% of their size). That missed our marks, but beat predicting no change between like cases. The others' mean misses were: HISS 0.36 eV (17%), r²SCAN 0.39 eV (18%). At the Si and Ge of a channel, its barriers counted from H₂ in the gas were on average 0.33 eV too low (21%), and its energies to free an H atom 0.48 eV too high (18%). Some of the measured barriers count from H₂ dissolved in the oxide, which could move that first error by 0.1 eV (6%) either way. Those are all in Si, SiGe, SiC or SiO₂, and no other material's, passivant's or step's energy was checked. In 162 cases drawn at random, a wider search from another seed found a top over 0.1 eV lower in r²SCAN for 11, by up to 1.05 eV (65% of its barrier). In 124 cases, VASP's r²SCAN barrier on the same structures differed by 0.01 eV on average (0.9%).", "notes": ["In r²SCAN another route's end, with the products placed otherwise, lies 0.06 eV under this one's, so the barrier from there is that much higher."], "conventions": "The reaction energy is the end's less the start's. Each is this route's own local minimum, with the reactants or the products side by side, and their lowest form can lie well under it. Atoms keep their numbers in the clean stack, but for added ones and the site's own H, which follow those, and z runs across the layers. Each near atom is given in one periodic image, so a bond may cross the cell's edge. An IAO charge is an atom's charge in our DFT code's intrinsic atomic orbitals.", "bonds_in_HSE06": {"broken": ["In2–H263", "H264–H265"], "formed": ["In2–H264", "H263–H265"]}, "barrier_eV": {"HSE06": 0.69, "HISS": 0.77, "r²SCAN": 0.63, "r²SCAN+rVV10": 0.64, "RPBE": 0.64}, "reverse_barrier_eV": {"HSE06": 0.48, "HISS": 0.57, "r²SCAN": 0.41, "r²SCAN+rVV10": 0.41, "RPBE": 0.37}, "reaction_energy_eV": {"HSE06": 0.21, "HISS": 0.2, "r²SCAN": 0.23, "r²SCAN+rVV10": 0.23, "RPBE": 0.27}, "eV over the neutral passivated site alone and H₂ in the gas": {"start": {"HSE06": 0.15, "HISS": 0.11, "r²SCAN": 0.07, "r²SCAN+rVV10": -0.04, "RPBE": 0.39}, "top": {"HSE06": 0.84, "HISS": 0.89, "r²SCAN": 0.71, "r²SCAN+rVV10": 0.61, "RPBE": 1.03}, "end": {"HSE06": 0.37, "HISS": 0.32, "r²SCAN": 0.3, "r²SCAN+rVV10": 0.2, "RPBE": 0.66}}, "agreement_of_the_functionals": {"spread_of_the_barrier": "0.14 eV, or 20% of HSE06's barrier", "all_give_the_reaction_energy_one_sign": true}, "paths": {"HSE06": {"distance_along_it_angstrom": [0.0, 1.61, 3.07, 4.75, 6.26, 7.97, 9.45], "uncorrected_energy_eV": [0.0, 0.12, 0.16, 0.28, 0.47, 0.69, 0.21], "lengths_angstrom": {"In2–H263": [1.74, 2.09, 2.29, 2.23, 2.57, 3.0, 2.89], "In2–H264": [3.14, 3.53, 2.9, 2.52, 2.33, 1.95, 1.72], "H263–H265": [3.74, 4.67, 4.12, 3.12, 2.24, 1.1, 0.75], "H264–H265": [0.75, 0.74, 0.75, 0.76, 0.76, 0.9, 2.13]}}, "r²SCAN": {"distance_along_it_angstrom": [0.0, 1.63, 3.04, 4.86, 6.7, 7.7, 8.59], "uncorrected_energy_eV": [0.0, 0.07, 0.16, 0.42, 0.63, 0.29, 0.23], "lengths_angstrom": {"In2–H263": [1.75, 1.76, 2.13, 2.39, 3.0, 2.8, 2.84], "In2–H264": [3.14, 2.68, 2.66, 2.36, 1.99, 1.72, 1.72], "H263–H265": [3.77, 3.08, 3.53, 2.33, 1.17, 0.76, 0.75], "H264–H265": [0.75, 0.75, 0.75, 0.75, 0.86, 1.91, 2.23]}}}, "hydrogen's_vibrations_in_r²SCAN": {"moving_atoms_with_all_others_held": ["H263", "H264", "H265"], "harmonic_modes_per_cm": {"start": [219, 288, 306, 401, 424, 459, 650, 1700, 4337], "top": ["36i", 345, 484, 501, 863, 1068, 1208, 1472, 2587], "end": [194, 270, 335, 421, 634, 636, 667, 1811, 4213]}, "zero_point_energy_to_add_eV": {"barrier": {"H": -0.016, "D": -0.011}, "reverse_barrier": {"H": -0.04, "D": -0.029}, "reaction_energy": {"H": 0.025, "D": 0.017}}}, "rates": {"about": "Estimates as (kT/h) exp(−barrier/kT), with any zero-point term above, and with no entropy or tunnelling. They are for atoms that already lie as at that end, so the supply of a reactant isn't in them. A barrier under 0.15 eV has none, nor has a path with no top between its ends, or an end that is held or that lies over a dip. The isotope ratio is from the harmonic partition functions of the modes above. An error of 0.1 eV is a factor of 18 at 125 °C, and of 6 at 400 °C.", "forward at 125 °C": {"log10_per_second": {"HSE06": 4.4, "HISS": 3.4, "r²SCAN": 5.1, "r²SCAN+rVV10": 5.0, "RPBE": 5.0}, "spread_in_decades": 1.7, "rate_over_that_with_D_for_every_moving_H": 2.1}, "forward at 400 °C": {"log10_per_second": {"HSE06": 8.1, "HISS": 7.5, "r²SCAN": 8.6, "r²SCAN+rVV10": 8.5, "RPBE": 8.5}, "spread_in_decades": 1.1, "rate_over_that_with_D_for_every_moving_H": 2.0}, "reverse at 125 °C": {"log10_per_second": {"HSE06": 7.3, "HISS": 6.2, "r²SCAN": 8.2, "r²SCAN+rVV10": 8.2, "RPBE": 8.7}, "spread_in_decades": 2.5, "rate_over_that_with_D_for_every_moving_H": 2.4}, "reverse at 400 °C": {"log10_per_second": {"HSE06": 9.9, "HISS": 9.2, "r²SCAN": 10.4, "r²SCAN+rVV10": 10.4, "RPBE": 10.7}, "spread_in_decades": 1.5, "rate_over_that_with_D_for_every_moving_H": 2.1}}, "electrons_in_HSE06": {"gap of InP, eV": 1.32, "start": {"iao_charges": {"H263": -0.16, "H264": 0.05, "H265": -0.02, "In2": 0.61}}, "top": {"iao_charges": {"H263": -0.21, "H264": -0.08, "H265": 0.12, "In2": 0.73}}, "end": {"iao_charges": {"H263": 0.01, "H264": -0.16, "H265": 0.06, "In2": 0.61}}}, "ends_in_HSE06": {"start": [{"atom": "H263", "bonds_angstrom": {"In2": 1.74}}, {"atom": "H264", "bonds_angstrom": {"H265": 0.747}}, {"atom": "H265", "bonds_angstrom": {"H264": 0.747}}, {"atom": "In2", "bonds_angstrom": {"H263": 1.74, "O118": 2.137, "P9": 2.557, "P10": 2.645}, "bond_angles_degrees": [93.1, 94.3, 109.9, 114.5, 120.6, 125.3]}], "end": [{"atom": "H263", "bonds_angstrom": {"H265": 0.754}}, {"atom": "H264", "bonds_angstrom": {"In2": 1.721}}, {"atom": "H265", "bonds_angstrom": {"H263": 0.754}}, {"atom": "In2", "bonds_angstrom": {"H264": 1.721, "O118": 2.136, "P9": 2.585, "P10": 2.642}, "bond_angles_degrees": [91.6, 93.4, 107.4, 111.1, 128.2, 129.3]}]}, "near_atoms_in_HSE06_angstrom": {"start": {"H265": [-1.33, 3.86, 0.06], "H264": [-1.38, 3.83, -0.68], "H263": [-0.3, 0.28, -0.29], "In2": [-1.48, 1.03, 0.75], "O262": [0.31, -0.69, -2.51], "Al258": [-1.51, -0.85, -2.2], "In5": [1.86, -2.25, 0.94], "O121": [-2.84, -0.63, -1.0], "P10": [0.31, 2.45, 2.08], "O249": [-1.51, 1.02, -2.78], "O236": [-0.88, -2.64, -1.81], "Al142": [0.23, 0.87, -3.25], "O125": [1.88, -2.55, -1.12], "O153": [1.58, 1.86, -2.51], "P9": [-2.68, -0.58, 2.33], "Al190": [0.81, -2.4, -2.6], "O118": [-3.31, 1.93, 0.09], "Al197": [-4.01, 0.71, -0.96], "In1": [-3.7, -2.15, 0.57], "P12": [0.33, -3.46, 2.54], "O119": [-2.44, -3.76, 0.27], "In18": [-1.24, -1.95, 3.89], "Al161": [-1.53, -4.08, -1.19], "Al206": [0.99, 3.55, -2.89], "O127": [1.54, 4.31, -1.21], "O124": [-0.38, -5.21, -0.44], "In4": [-1.28, -5.0, 1.47], "O254": [-0.4, 4.78, -2.63], "O183": [-2.64, 3.66, -3.03], "Al187": [0.62, 5.78, -1.59], "In3": [-4.54, 4.03, 0.68], "P11": [-2.86, 5.15, 2.35], "Al172": [-1.97, 5.32, -3.41]}, "top, those over 0.1 Å from the start": {"H265": [0.0, 0.0, 0.0], "H264": [-0.42, 0.67, -0.42], "H263": [0.49, -0.79, 0.59], "In2": [-1.64, 1.28, 0.97], "In5": [1.75, -2.1, 0.86], "O118": [-3.35, 2.01, 0.05], "In3": [-4.6, 4.12, 0.69]}, "end, those over 0.1 Å from the start": {"H265": [0.06, -0.93, 0.08], "H264": [-0.43, 1.03, -0.59], "H263": [-0.26, -1.34, 0.63], "In2": [-1.51, 1.26, 0.73], "P9": [-2.61, -0.5, 2.27], "O118": [-3.39, 2.03, 0.06]}}, "other_routes_in_r²SCAN": ["Its top lies 0.00 eV over the given one's."], "run_times": ["r²SCAN relaxation in our DFT code (262 atoms): 101 s on 16 vCPUs (AMD EPYC).", "r²SCAN single point with a search for lower states in our DFT code, 4 runs (262 to 264 atoms): 168 to 368 s each on 16 vCPUs (AMD EPYC, AMD EPYC 9755, Intel Xeon, Intel Xeon 6975P-C).", "sketches of the reaction's routes from a model of springs: 5 s on 2 vCPUs (AMD EPYC).", "searches for saddles and their ends with a learned potential, and not DFT (264 atoms): 131 s on one shared H100.", "r²SCAN single point in our DFT code, 2 runs (264 atoms): 69 to 93 s each on 16 vCPUs (AMD EPYC).", "r²SCAN relaxation of a reaction's end in our DFT code, 4 runs (264 atoms): 141 to 363 s each on 16 vCPUs (AMD EPYC, AMD EPYC 9755, Intel Xeon).", "search of the reaction's routes with the learned potential PET-MAD (264 atoms): 1,351 s on 16 vCPUs (AMD EPYC).", "r²SCAN elastic band in our DFT code, 2 runs (264 atoms): 701 to 925 s each on 32 vCPUs (AMD EPYC).", "HSE06 relaxation in our DFT code (262 atoms): 233 s on 32 vCPUs (AMD EPYC).", "HSE06 single point with a search for lower states in our DFT code (262 atoms): 54 s on one H200.", "HSE06 relaxation of a reaction's end in our DFT code, 2 runs (264 atoms): 320 to 364 s each on 32 vCPUs (AMD EPYC 9755, Intel Xeon).", "HSE06 elastic band in our DFT code (264 atoms): 2,926 s on 32 vCPUs (AMD EPYC).", "HSE06 single point with a search for lower states in our DFT code, 3 runs (264 atoms): 808 to 2,781 s each on 32 vCPUs (AMD EPYC, Intel Xeon).", "HISS single point with a search for lower states in our DFT code, 3 runs (264 atoms): 896 to 1,926 s each on 32 vCPUs (AMD EPYC, Intel Xeon).", "HISS single point with a search for lower states in our DFT code (262 atoms): 61 s on one H200.", "RPBE single point with a search for lower states in our DFT code, 4 runs (262 to 264 atoms): 147 to 473 s each on 16 vCPUs (AMD EPYC, Intel Xeon).", "r²SCAN+rVV10 single point with a search for lower states in our DFT code, 4 runs (262 to 264 atoms): 177 to 338 s each on 16 vCPUs (AMD EPYC, Intel Xeon).", "r²SCAN displacements of hydrogen in our DFT code, 3 runs (264 atoms): 602 to 1,201 s each on 16 vCPUs (AMD EPYC, Intel Xeon)."]}